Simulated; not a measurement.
{"formula": "Al19CrO30", "space_group": "P1", "property": "orbital make-up of the electronic states", "method": {"name": "r²SCAN+U (U = 1 eV on Cr), with Löwdin's projections of the states", "program": "our DFT code", "known_error": "In our tests on eleven compounds of Cr to Ni, VASP's U, which acts on other orbitals than our DFT code's, gave the d states 1 to 9 points more of the valence edge, in one made the lowest empty state another band's, and moved the d states' centre up by up to 0.4 eV and the anion's p down by up to 0.6 in the five where those were compared, while another choice of orbitals often changes a share by 10 to 60% of itself."}, "notes": ["Our DFT code projects the states on free atoms' orbitals, made orthogonal by Löwdin's method, and our own script averages over energy, so counts and shares are approximate.", "A shell's centre is the mean energy of the middle 80% of its filled states, over all its element's atoms, and its marks are the means around their 10% and 90% points. Its count includes its share of the bonds, so a formally empty shell has one too.", "What a shell has below the lowest energy that is counted, as in the 2s bands of N, O and F, is left out, so its count can be short.", "Energies are from the valence-band top, and states are counted down to −12 eV. A shell may have gaps between its marks, so its centre is a mean and needn't be a level. Weight in a distant band can pull a mark far out, and the centre too.", "The U lowers the filled states of the shell that it acts on and raises the empty ones, so these figures depend on its size.", "The shares of the highest filled and the lowest empty state are means over any states that are degenerate with them. Those within 0.3 eV can differ, since a flatter band nearby can outweigh that state.", "The rest of the states lies in shells that aren't named, such as most elements' outer s, or in no orbital, as between the atoms. Most metals' empty p shells aren't projected on, so their neighbours' counts and shares take in part of that weight.", "The remaining notes are on the crystal's structure and ground state.", "In our tests on oxides, the gap in r²SCAN with a U missed measured ones by 0.5 eV on average, and was about as often too wide as too narrow.", "r²SCAN+U can choose the wrong magnetic order, or give one to a crystal that really has none."], "caution": "The crystal's structure or ground state is in some doubt; see the notes after the results.", "structure": {"cell": {"a": 4.771, "b": 5.141, "c": 19.774, "alpha": 85.64, "beta": 89.98, "gamma": 62.36}, "sites": [["Al", "1a", 0, 0, 0], ["Al", "1a", 0.0115, 0.9723, 0.857], ["Al", "1a", 0.0989, 0.7982, 0.2991], ["Al", "1a", 0.1137, 0.7684, 0.1588], ["Al", "1a", 0.1986, 0.598, 0.5979], ["Al", "1a", 0.2134, 0.5687, 0.4576], ["Al", "1a", 0.3126, 0.3681, 0.7563], ["Al", "1a", 0.3985, 0.1983, 0.1996], ["Al", "1a", 0.4147, 0.1693, 0.0596], ["Al", "1a", 0.4987, 0.9982, 0.4982], ["Al", "1a", 0.5133, 0.9687, 0.358], ["Al", "1a", 0.598, 0.8002, 0.7969], ["Al", "1a", 0.6133, 0.7686, 0.6566], ["Al", "1a", 0.6987, 0.5982, 0.0997], ["Al", "1a", 0.716, 0.5701, 0.9592], ["Al", "1a", 0.7986, 0.3982, 0.3987], ["Al", "1a", 0.8136, 0.3687, 0.2584], ["Al", "1a", 0.8985, 0.1979, 0.6976], ["Al", "1a", 0.9132, 0.1686, 0.5572], ["Cr", "1a", 0.2967, 0.4056, 0.8981], ["O", "1a", 0.0496, 0.2835, 0.478], ["O", "1a", 0.0724, 0.5447, 0.2403], ["O", "1a", 0.0786, 0.1446, 0.3398], ["O", "1a", 0.1331, 0.4225, 0.1184], ["O", "1a", 0.14, 0.022, 0.2178], ["O", "1a", 0.1581, 0.285, 0.9822], ["O", "1a", 0.2508, 0.8826, 0.0796], ["O", "1a", 0.2702, 0.1395, 0.8358], ["O", "1a", 0.2829, 0.7521, 0.9401], ["O", "1a", 0.3335, 0.0226, 0.715], ["O", "1a", 0.3384, 0.6253, 0.8142], ["O", "1a", 0.3621, 0.8833, 0.5774], ["O", "1a", 0.45, 0.483, 0.6772], ["O", "1a", 0.4723, 0.7446, 0.4394], ["O", "1a", 0.4785, 0.3444, 0.539], ["O", "1a", 0.5336, 0.6222, 0.3173], ["O", "1a", 0.5397, 0.2222, 0.4169], ["O", "1a", 0.5626, 0.4833, 0.1791], ["O", "1a", 0.6498, 0.0835, 0.2788], ["O", "1a", 0.6699, 0.3468, 0.0406], ["O", "1a", 0.6788, 0.945, 0.1405], ["O", "1a", 0.7408, 0.8243, 0.0179], ["O", "1a", 0.7509, 0.2208, 0.9178], ["O", "1a", 0.7611, 0.0844, 0.7772], ["O", "1a", 0.84, 0.6934, 0.8781], ["O", "1a", 0.8725, 0.9444, 0.6387], ["O", "1a", 0.878, 0.5453, 0.7384], ["O", "1a", 0.9334, 0.8222, 0.5165], ["O", "1a", 0.9393, 0.4225, 0.6161], ["O", "1a", 0.9622, 0.6835, 0.3784]], "relaxed_in": "r²SCAN+U (U = 1 eV on Cr)", "starting_structure": "a calculated one from the Materials Project"}, "values": {"filled_shells": {"Al 3p": {"electrons_per_atom": 0.7, "centre_eV": -4.77, "lower_mark_eV": -6.8, "upper_mark_eV": -2.4}, "Cr 3d": {"electrons_per_atom": 4.1, "centre_eV": -1.9, "lower_mark_eV": -5.8, "upper_mark_eV": -0.1}, "O 2p": {"electrons_per_atom": 5.2, "centre_eV": -3.54, "lower_mark_eV": -6.6, "upper_mark_eV": -1.5}}, "shares_within_0.3_eV_of_the_valence_band_top_percent": {"Cr 3d": 65, "O 2p": 30, "Al 3p": 2, "the rest": 3}, "shares_within_0.3_eV_of_the_conduction_band_bottom_percent": {"Cr 3d": 67, "O 2p": 23, "Al 3p": 1, "the rest": 8}, "shares_of_the_highest_filled_state_percent": {"Cr 3d": 62, "O 2p": 34, "Al 3p": 2, "the rest": 2}, "shares_of_the_lowest_empty_state_percent": {"Cr 3d": 68, "O 2p": 21, "Al 3p": 2, "the rest": 9}, "other_spins_edge_below_the_valence_band_top_eV": 1.05, "other_spins_edge_above_the_conduction_band_bottom_eV": 0.47, "top_and_bottom_have_opposite_spins": false}, "ground_state": {"method": "r²SCAN+U", "program": "our DFT code", "energy_above_hull_meV_per_atom": 5, "magnetic_order": "ferromagnetic", "kind_of_order_is_decided_in_this_method": false}, "notes_on_the_results": {"notes": ["The remaining notes are on the crystal's structure and ground state.", "The magnetic order is undecided, since the lowest states are too close to rank with confidence.", "The gap depends on the order: in r²SCAN+U and on the same k-points, another state, with opposed spins and no net moment, has a gap that is 0.10 eV wider."]}, "run_times": {"this_property": ["Our DFT code, r²SCAN+U single point with density of states (50 atoms, 108 k-points, 468-point k-mesh for the density of states, spin-polarised): 11 min on 16 vCPUs (AMD EPYC)."]}}